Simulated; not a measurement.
{"material": "Cr(110) on ZnO(10−10) (wurtzite structure)", "family": "metal films on oxides and halides", "design": {"metal": "Cr(110)", "substrate": "ZnO(10-10)"}, "interface": "Cr(110) on ZnO(10−10) (wurtzite structure)", "metal_structure": "bcc", "model": "A clean film on a clean face, at 0 K. It is strained to a common cell with at least six of its atoms to a layer, and never to a smaller one or a multiple of that, even where the two lattices match, so it usually meets the face at many different sites. The work of adhesion is the work to part them, or twice the metal's surface energy if that is less. The contact angle follows from it by the Young–Dupré equation.", "method": "r²SCAN+rVV10 with PAW at 450 eV, in our DFT code. The learned potential PET-MAD searched for the face's reconstruction and the film's placing, and DFT relaxed the lowest that it found, with the ceramic's lower half held and the film's outer layers rigid. There is no dipole correction. Each material's crystal and surface energy, and an insulator's band edges, were calculated once beforehand, and aren't among this design's timed runs.", "check_against_measurements": {"summary": "The work of adhesion was compared with published wetting, mostly read at second hand (Harding 1970, Ogino 1973, Li 1992, Gladkikh 2015, and others). Nearly all is of liquid drops, whose works were divided by 0.78, the median ratio of the liquids' measured tensions to the calculated surface energies. On 46 pairs, changes were 0.73 J/m² off, against 0.84 for predicting none, but changes of substrate alone were no better than predicting none, and Fe, Co and Ni on silica came out about 1 J/m² too low. So the least change is supported only for a change of metal. A single contact angle, fitted to all pairs, does better, at 0.60. Pairs that reacted in the laboratory were left out, though some are allowed here, such as Ti on MgO. The angle was not scored, and the height and the barrier are unchecked. Three pairs that were found later, on Y₂O₃ and BaTiO₃, were missed by 0.4 to 0.6 J/m², and leave those figures nearly as they are. Only 16 of the listed crystals were compared, so the rest are unchecked, as are films of Sb, Bi and compounds.", "properties": {"work of adhesion": {"bar": "missed, with an error in a change of 0.73 J/m² where at most 0.45 was allowed, and 73% of signs right where 80% were needed", "least_change_taken_as_resolved": "0.8 J/m²"}}, "failed": {"a work of adhesion's change between two substrates": "an error in a change of 0.68 J/m², against a bar of 0.45 and 0.60 for predicting no change"}}, "warnings": ["A barrier below about 1 eV may be no barrier at all, since r²SCAN's Fermi level stops near its own conduction edge, which lies up to 0.8 eV below HSE06's.", "This method makes chromium far too magnetic, with 2.4 to 2.8 μB inside test films and a lattice constant of 2.945 Å in our DFT code, and 2.7 μB and 2.950 Å for the crystal in VASP, against a measured 0.62 μB and 2.884 Å (as quoted by Harris-Lee et al. 2021, arXiv:2103.02532). Held nonmagnetic, in cells of other strains, its surface energy was a quarter higher, and its work to part about 0.1 J/m² higher on three oxides and 1.0 higher on one nitride. So its values needn't be real chromium's.", "The pair was screened for reactions by a potential with no spin, which can miss this metal's."], "caution": "Some of these results are doubtful; see the notes after them.", "work_of_adhesion_J_per_m2": 2.29, "work_to_part_J_per_m2": 2.29, "work_to_part_before_sides_relax_J_per_m2": 4.18, "work_to_part_by_PET_MAD_J_per_m2": 2.22, "contact_angle_degrees": 106, "metal_surface_energy_J_per_m2": 3.13, "ceramic_surface_energy_mean_of_both_faces_J_per_m2": 1.3, "first_layer_above_highest_ceramic_atom_angstrom": 1.2, "first_layer_to_nearest_ceramic_atom": {"Cr–Zn": {"least_angstrom": 2.47, "mean_angstrom": 2.7}, "Cr–O": {"least_angstrom": 1.89, "mean_angstrom": 2.4}}, "area_angstrom2": 100.5, "film_principal_strains": [0.0532, -0.0273], "angle_as_laid_between_film_shortest_in_plane_bond_and_face_shortest_repeat_degrees": 7.1, "k_mesh": [4, 2, 1], "electron_barrier_with_HSE06_edges_eV": -0.21, "ceramic_HSE06_gap_on_its_mesh_eV": 2.56, "barrier_range_over_the_middle_atoms_eV": 0.68, "barrier_definition": "The bulk's HSE06 conduction edge, lined up on the electrostatic potential at the slab's middle atoms, less the slab's r²SCAN+rVV10 Fermi level. The range is the span of those atoms' line-ups. That span is between single sites of a thin, relaxed slab, and isn't the mean's error. In 101 test designs the innermost atoms alone moved the mean by at most about 0.25 eV.", "bulk_HSE06_and_r2SCAN_edges_seconds_on_16_CPUs": 14, "structure_relaxed_by_PET_MAD": {"cell_angstrom": [[3.225, 5.195, 0.0], [-12.901, 10.391, 0.0], [0.0, 0.0, 25.464]], "elements": ["Zn", "Zn", "Zn", "Zn", "Zn", "Zn", "O", "O", "O", "O", "O", "O", "Zn", "Zn", "Zn", "Zn", "Zn", "Zn", "O", "O", "O", "O", "O", "O", "Zn", "Zn", "Zn", "Zn", "Zn", "Zn", "O", "O", "O", "O", "O", "O", "Zn", "Zn", "Zn", "Zn", "Zn", "Zn", "O", "O", "O", "O", "O", "O", "Zn", "Zn", "Zn", "Zn", "Zn", "Zn", "O", "O", "O", "O", "O", "O", "Zn", "Zn", "Zn", "Zn", "Zn", "Zn", "O", "O", "O", "O", "O", "O", "Cr", "Cr", "Cr", "Cr", "Cr", "Cr", "Cr", "Cr", "Cr", "Cr", "Cr", "Cr", "Cr", "Cr", "Cr", "Cr", "Cr", "Cr", "Cr", "Cr", "Cr", "Cr", "Cr", "Cr", "Cr", "Cr", "Cr", "Cr", "Cr", "Cr", "Cr", "Cr", "Cr", "Cr", "Cr", "Cr", "Cr", "Cr", "Cr", "Cr", "Cr", "Cr", "Cr", "Cr", "Cr", "Cr", "Cr", "Cr", "Cr", "Cr", "Cr", "Cr", "Cr", "Cr", "Cr", "Cr", "Cr", "Cr", "Cr", "Cr", "Cr", "Cr", "Cr", "Cr"], "positions_angstrom": [[-6.453, 10.558, 5.77], [-3.228, 5.362, 5.77], [-6.453, 5.362, 5.77], [-0.003, 5.362, 5.77], [-9.678, 10.558, 5.77], [-0.003, 0.166, 5.77], [-6.45, 12.377, 5.5], [-3.225, 7.181, 5.5], [-6.45, 7.181, 5.5], [0.0, 7.181, 5.5], [-9.675, 12.377, 5.5], [0.0, 1.986, 5.5], [-8.062, 12.974, 6.318], [-4.837, 7.779, 6.318], [-8.062, 7.779, 6.318], [-1.612, 7.779, 6.318], [-11.287, 12.974, 6.318], [-1.612, 2.583, 6.318], [-11.291, 9.746, 6.381], [-4.84, 9.746, 6.381], [-8.066, 9.746, 6.381], [-4.84, 4.55, 6.381], [1.61, 4.55, 6.381], [-1.615, 4.55, 6.381], [-8.063, 10.393, 8.28], [-4.838, 5.197, 8.28], [-4.838, 10.393, 8.28], [-1.613, 5.197, 8.28], [-11.288, 10.393, 8.28], [1.612, 5.197, 8.28], [-8.063, 12.364, 8.28], [-4.838, 7.169, 8.28], [-8.063, 7.169, 8.28], [-1.613, 7.169, 8.28], [-11.288, 12.364, 8.28], [-1.613, 1.973, 8.28], [-9.685, 7.818, 9.133], [-3.224, 7.864, 9.116], [-6.451, 7.825, 9.122], [-3.221, 2.611, 9.133], [-9.678, 12.936, 9.16], [-0.001, 2.589, 9.15], [-9.682, 9.774, 9.343], [-3.224, 9.852, 9.298], [-6.429, 9.798, 9.278], [-3.218, 4.59, 9.221], [-9.683, 14.922, 9.25], [0.012, 4.566, 9.254], [-6.245, 10.333, 11.137], [-3.084, 5.311, 11.035], [-3.033, 10.63, 11.095], [0.036, 5.144, 11.125], [-9.738, 10.133, 11.376], [-9.88, 15.458, 11.1], [-6.599, 12.257, 10.949], [-3.159, 7.273, 10.985], [-6.403, 7.422, 11.046], [-0.004, 7.111, 10.964], [-9.884, 12.169, 10.956], [-0.151, 1.861, 10.968], [-8.293, 12.509, 11.983], [-4.697, 7.77, 12.098], [-8.238, 7.796, 11.88], [-1.522, 7.79, 11.997], [1.422, 2.198, 12.029], [-1.695, 2.401, 12.073], [-11.702, 9.906, 12.447], [-4.46, 10.423, 12.481], [-7.114, 10.016, 12.898], [-4.672, 4.635, 11.981], [1.551, 4.403, 12.309], [-1.577, 4.514, 12.051], [-3.599, 9.47, 14.031], [-1.949, 12.011, 14.305], [-5.432, 14.386, 13.934], [-9.002, 16.194, 14.05], [-12.891, 17.869, 14.2], [-7.156, 11.566, 14.094], [-7.45, 18.866, 14.099], [-11.265, 20.64, 13.868], [-2.604, 7.095, 14.174], [-1.078, 9.863, 13.869], [-4.419, 11.709, 14.056], [-7.87, 14.053, 13.971], [-11.726, 15.806, 14.016], [-2.81, 14.365, 14.161], [-6.417, 16.649, 14.082], [-10.055, 18.289, 14.231], [-1.697, 8.583, 15.951], [-0.044, 11.14, 15.978], [-3.692, 13.212, 15.936], [-7.239, 15.178, 15.926], [-10.896, 17.093, 15.923], [-5.264, 10.58, 15.935], [-8.865, 12.598, 15.923], [-9.303, 19.718, 15.922], [-1.045, 13.468, 16.002], [-2.703, 10.793, 16.009], [-6.246, 12.89, 15.928], [-9.858, 14.85, 15.91], [-13.551, 16.72, 15.948], [-4.639, 15.51, 15.954], [-8.241, 17.457, 15.956], [-11.977, 19.339, 15.89], [-3.466, 9.594, 17.881], [-1.854, 12.191, 17.881], [-5.482, 14.14, 17.881], [-9.11, 16.088, 17.881], [-12.739, 18.036, 17.881], [-7.095, 11.542, 17.881], [-7.498, 18.686, 17.881], [-11.126, 20.634, 17.881], [-2.458, 7.32, 17.881], [-0.846, 9.918, 17.881], [-4.474, 11.866, 17.881], [-8.102, 13.815, 17.881], [-11.731, 15.763, 17.881], [-2.862, 14.464, 17.881], [-6.49, 16.412, 17.881], [-10.118, 18.361, 17.881], [-1.652, 8.619, 19.964], [-0.04, 11.217, 19.964], [-3.668, 13.165, 19.964], [-7.296, 15.114, 19.964], [-10.924, 17.062, 19.964], [-5.28, 10.568, 19.964], [-8.909, 12.516, 19.964], [-9.312, 19.66, 19.964], [-1.047, 13.49, 19.964], [-2.66, 10.892, 19.964], [-6.288, 12.841, 19.964], [-9.917, 14.789, 19.964], [-13.545, 16.737, 19.964], [-4.676, 15.438, 19.964], [-8.304, 17.387, 19.964], [-11.932, 19.335, 19.964]]}, "structure_relaxed_by_DFT": {"cell_angstrom": [[3.225, 5.195, 0.0], [-12.901, 10.391, 0.0], [0.0, 0.0, 25.464]], "elements": ["Zn", "Zn", "Zn", "Zn", "Zn", "Zn", "O", "O", "O", "O", "O", "O", "Zn", "Zn", "Zn", "Zn", "Zn", "Zn", "O", "O", "O", "O", "O", "O", "Zn", "Zn", "Zn", "Zn", "Zn", "Zn", "O", "O", "O", "O", "O", "O", "Zn", "Zn", "Zn", "Zn", "Zn", "Zn", "O", "O", "O", "O", "O", "O", "Zn", "Zn", "Zn", "Zn", "Zn", "Zn", "O", "O", "O", "O", "O", "O", "Zn", "Zn", "Zn", "Zn", "Zn", "Zn", "O", "O", "O", "O", "O", "O", "Cr", "Cr", "Cr", "Cr", "Cr", "Cr", "Cr", "Cr", "Cr", "Cr", "Cr", "Cr", "Cr", "Cr", "Cr", "Cr", "Cr", "Cr", "Cr", "Cr", "Cr", "Cr", "Cr", "Cr", "Cr", "Cr", "Cr", "Cr", "Cr", "Cr", "Cr", "Cr", "Cr", "Cr", "Cr", "Cr", "Cr", "Cr", "Cr", "Cr", "Cr", "Cr", "Cr", "Cr", "Cr", "Cr", "Cr", "Cr", "Cr", "Cr", "Cr", "Cr", "Cr", "Cr", "Cr", "Cr", "Cr", "Cr", "Cr", "Cr", "Cr", "Cr", "Cr", "Cr"], "positions_angstrom": [[-6.453, 10.558, 5.77], [-3.228, 5.362, 5.77], [-6.453, 5.362, 5.77], [-0.003, 5.362, 5.77], [-9.678, 10.558, 5.77], [-0.003, 0.166, 5.77], [-6.45, 12.377, 5.5], [-3.225, 7.181, 5.5], [-6.45, 7.181, 5.5], [0.0, 7.181, 5.5], [-9.675, 12.377, 5.5], [0.0, 1.986, 5.5], [-8.062, 12.974, 6.318], [-4.837, 7.779, 6.318], [-8.062, 7.779, 6.318], [-1.612, 7.779, 6.318], [-11.287, 12.974, 6.318], [-1.612, 2.583, 6.318], [-11.291, 9.746, 6.381], [-4.84, 9.746, 6.381], [-8.066, 9.746, 6.381], [-4.84, 4.55, 6.381], [1.61, 4.55, 6.381], [-1.615, 4.55, 6.381], [-8.063, 10.393, 8.28], [-4.838, 5.197, 8.28], [-4.838, 10.393, 8.28], [-1.613, 5.197, 8.28], [-11.288, 10.393, 8.28], [1.612, 5.197, 8.28], [-8.063, 12.364, 8.28], [-4.838, 7.169, 8.28], [-8.063, 7.169, 8.28], [-1.613, 7.169, 8.28], [-11.288, 12.364, 8.28], [-1.613, 1.973, 8.28], [-9.688, 7.811, 9.138], [-3.219, 7.859, 9.128], [-6.447, 7.808, 9.135], [-3.22, 2.617, 9.138], [-9.68, 12.916, 9.189], [-0.002, 2.584, 9.162], [-9.686, 9.766, 9.318], [-3.23, 9.852, 9.278], [-6.424, 9.781, 9.265], [-3.221, 4.592, 9.187], [-9.682, 14.905, 9.227], [0.017, 4.558, 9.214], [-6.213, 10.283, 11.146], [-3.086, 5.31, 11.024], [-3.045, 10.616, 11.1], [0.057, 5.157, 11.096], [-9.801, 10.114, 11.38], [-9.87, 15.442, 11.091], [-6.597, 12.196, 10.92], [-3.149, 7.278, 10.978], [-6.408, 7.423, 11.059], [-0.01, 7.112, 10.939], [-9.894, 12.144, 10.974], [-0.166, 1.838, 10.952], [-8.273, 12.442, 11.971], [-4.664, 7.759, 12.089], [-8.248, 7.788, 11.8], [-1.508, 7.812, 11.996], [1.396, 2.201, 12.024], [-1.708, 2.468, 12.029], [-11.674, 9.883, 12.405], [-4.453, 10.378, 12.491], [-7.092, 9.98, 12.879], [-4.682, 4.667, 11.956], [1.556, 4.386, 12.28], [-1.555, 4.524, 11.948], [-3.494, 9.515, 14.072], [-1.868, 12.133, 14.375], [-5.352, 14.326, 13.925], [-9.084, 16.172, 14.041], [-12.844, 18.023, 14.203], [-7.111, 11.58, 14.11], [-7.441, 18.89, 14.096], [-11.26, 20.606, 13.864], [-2.579, 7.252, 14.232], [-0.974, 9.866, 13.894], [-4.474, 11.812, 14.065], [-7.945, 13.973, 13.991], [-11.787, 15.851, 13.982], [-2.752, 14.393, 14.183], [-6.481, 16.609, 14.082], [-10.116, 18.372, 14.23], [-1.695, 8.621, 16.212], [-0.039, 11.184, 16.238], [-3.701, 13.203, 16.201], [-7.256, 15.182, 16.154], [-10.916, 17.106, 16.19], [-5.276, 10.592, 16.195], [-8.874, 12.614, 16.163], [-9.319, 19.732, 16.182], [-1.059, 13.493, 16.266], [-2.689, 10.859, 16.235], [-6.266, 12.906, 16.152], [-9.884, 14.873, 16.176], [-13.561, 16.746, 16.194], [-4.655, 15.5, 16.192], [-8.268, 17.463, 16.196], [-11.976, 19.368, 16.181], [-3.467, 9.629, 18.288], [-1.854, 12.227, 18.288], [-5.482, 14.175, 18.288], [-9.111, 16.123, 18.288], [-12.739, 18.072, 18.288], [-7.095, 11.577, 18.288], [-7.498, 18.721, 18.288], [-11.126, 20.669, 18.288], [-2.459, 7.356, 18.288], [-0.846, 9.954, 18.288], [-4.474, 11.902, 18.288], [-8.103, 13.85, 18.288], [-11.731, 15.799, 18.288], [-2.862, 14.5, 18.288], [-6.49, 16.448, 18.288], [-10.119, 18.396, 18.288], [-1.652, 8.655, 20.37], [-0.04, 11.253, 20.37], [-3.668, 13.201, 20.37], [-7.296, 15.149, 20.37], [-10.925, 17.098, 20.37], [-5.281, 10.603, 20.37], [-8.909, 12.551, 20.37], [-9.312, 19.695, 20.37], [-1.048, 13.526, 20.37], [-2.66, 10.928, 20.37], [-6.289, 12.876, 20.37], [-9.917, 14.824, 20.37], [-13.545, 16.773, 20.37], [-4.676, 15.474, 20.37], [-8.304, 17.422, 20.37], [-11.933, 19.37, 20.37]]}, "notes_on_the_results": {"known_limit": "The size of a negative barrier is unsure. Such a value says only that this method finds no barrier, with r²SCAN+rVV10's Fermi level above even HSE06's bulk conduction edge. Electrons can then enter the ceramic and bend its bands over 1 to 3 nm, so the value depends on the depth at which it's read, which here is the middle of a thin slab. On TiO₂ and titanates, and less so on NaTaO₃ and WO₃, a negative value may come more from the line-up than from bending, as it depends on which atoms place the edge. Which atoms place the edge correctly wasn't established.", "warnings": ["The ceramic's highest atom, from which the height is taken, is one O that stands 0.92 Å higher than the top of the bare face. It needn't have risen alone."]}, "run_times": ["search of a film's placings with PET-MAD (136 atoms): 72 s on 16 vCPUs (Intel Xeon).", "r²SCAN+rVV10 relaxation of a slab in our DFT code, 2 runs (136 atoms): 334 to 437 s each on 60 vCPUs (AMD EPYC).", "r²SCAN+rVV10 relaxation of a slab in our DFT code, 6 runs (64 to 72 atoms): 61 to 710 s each on 16 vCPUs (AMD EPYC).", "r²SCAN+rVV10 levels of a slab in our DFT code (136 atoms): 177 s on 60 vCPUs (AMD EPYC)."]}